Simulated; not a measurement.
{"formula": "La3Rh7As4", "space_group": "C2/m", "property": "optical response and colour of a metal", "method": {"name": "r²SCAN", "program": "dft", "known_error": "In our tests on 21 metals, its reflectance near 633 nm missed the measured one by 4 percentage points in the median, but by 19 to 28 in copper, TiN and AuAl₂, and in an earlier test by 38 in VN."}, "notes": ["The spectrum is that of independent particles, without local fields or spin–orbit coupling. The free electrons' damping isn't calculated, but taken as 0.1 eV. The transitions between bands are smeared by 0.1 eV, and their lifetimes, which would smooth peaks and dips, are left out.", "A reflectance is a flat surface's at normal incidence, and the colour is that of its mirror reflection in daylight. They and ε are means over polarisations. The film is free-standing and has that mean ε, and the sunlight is AM1.5G. The sphere is far smaller than the wavelength, and a value for a range is a mean over photon energy.", "r²SCAN misplaces the f levels of La, so the transitions from or to them are unreliable.", "The lowest plasmon is taken as the first energy at which ε₁ rises through zero with an ε₂ under 2, or under 5 if that zero is sharp. The strongest peak of energy loss can lie far higher. Over 8 eV ε₁ often grazes zero, so the plasmon can be many eV wide, and another zero could have counted. Its energy hasn't been tested against measurement."], "structure": {"cell": {"a": 15.747, "b": 4.122, "c": 9.624, "beta": 125.79}, "sites": [["La", "2a", 0, 0, 0], ["La", "4i", 0.3327, 0, 0.3385], ["Rh", "2c", 0, 0, 0.5], ["Rh", "4i", 0.1684, 0, 0.4231], ["Rh", "4i", 0.3011, 0, 0.958], ["Rh", "4i", 0.494, 0, 0.7287], ["As", "4i", 0.1107, 0, 0.8321], ["As", "4i", 0.3342, 0, 0.7226]], "relaxed_in": "r²SCAN", "starting_structure": "a calculated one from the Alexandria database"}, "values": {"unscreened_plasma_energy_of_free_electrons_eV": 2.39, "least_unscreened_plasma_energy_over_polarisations_eV": 2.19, "polarisation_of_plasmon_and_onset": "in the direction in which the crystal conducts best", "lowest_plasmon_eV": 14.57, "interband_onset_eV": null, "reflectance_percent": {"450 nm": 46, "550 nm": 49, "633 nm": 53, "650 nm": 53}, "permittivity_at_633_nm": {"ε1": 2.3, "ε2": 21}, "interband_ε2": {"0.5 eV": 49, "0.75 eV": 36, "1 eV": 29, "1.25 eV": 29, "1.5 eV": 25, "2 eV": 20, "3 eV": 14, "5 eV": 8.7}, "colour_CIELAB": {"L*": 76, "a*": 2, "b*": 3, "C*": 4}, "sunlight_absorbed_by_an_opaque_piece_percent": 47, "daylight_through_a_10_nm_film_percent": 25, "width_of_hyperbolic_range_eV": 0.0, "absorption_of_a_small_sphere_in_water_um2_per_um3": {"400 to 700 nm": 15, "700 to 1350 nm": 4.8}, "mean_interband_ε2_from_800_to_2500_nm": 32}, "ground_state": {"method": "r²SCAN", "program": "dft", "energy_above_hull_meV_per_atom": 54, "magnetic_order": "none"}, "notes_on_the_results": {"notes": ["The free electrons' plasma energy is 2.39 eV (2.7 at 20° from c, 2.3 along b and 2.2 at 56° from a). The plasmon is given for light polarised in the direction in which the crystal conducts best. That polarisation's ε₁ first rises through zero at 0.87 eV, but with an ε₂ of 30 that is too damped to count as a plasmon. The lowest zero that is sharp, or has little loss, is the plasmon at 14.57 eV.", "For light polarised in the direction in which the crystal conducts best, the ε₂ of the transitions between bands is already over 1 at 0.3 eV, the lowest energy that is looked at, so no onset is given. A clear window, in which it stays under 1 just above the plasmon, is looked for only where the plasmon lies under 5 eV.", "At 633 nm, by axis, ε is −2.7 + 17i at 15° from c, 4.1 + 20i at 50° from a and 5.6 + 24i along b.", "The absorption of a small sphere of it in water has no strong, clear peak between 0.5 and 5 eV, but rises to 48 μm² per μm³ by 5 eV. The sphere's plasmon needs ε₁ near −3.5 and a small ε₂.", "From 5.41 eV to 6.29 eV, ε₁ is negative for one polarisation and positive for another, and that is the widest of several such stretches. But to count as hyperbolic it has to be larger in size than ε₂ in both, and no such range is 0.05 eV wide. Within that stretch it comes nearest at 6.16 eV, where ε is −0.73 + 8.1i at 61° from c and 0.28 + 7.4i at 25° from a."]}, "run_times": {"this_property": ["r²SCAN single point with independent-particle optics (14 atoms, 288 k-points, 253 bands, k·p interpolation between the k-points): 2.0 min on 16 vCPUs (AMD EPYC)."]}}